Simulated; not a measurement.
{"formula": "Ti4MnBi2", "space_group": "I4/mcm", "property": "plasma frequency and Fermi velocity", "method": {"name": "r²SCAN", "program": "The DFT code and BoltzTraP2 26.3.1", "known_error": "In our tests on 28 metals, its plasma frequencies missed the measured ones by 13% in the median and were mostly too high, most of all in the magnets Fe and FeSn, at 1.7 and 2.6 times the measured."}, "notes": ["BoltzTraP2 interpolated the bands from 210 irreducible k-points. The sums over the Fermi surface are at 300 K, without spin–orbit coupling. The plasma frequency is Drude's, unscreened. All electrons are taken to have one mean free path λ, which isn't calculated. Correlations that make electrons heavier are left out.", "These are the figures of the magnetic order that is given, and can change much with that order.", "The remaining notes are on the crystal's structure and ground state.", "r²SCAN can give a metal moments that are too large, or that the real one lacks, and can choose the wrong order."], "values": {"plasma_frequency_eV": 1.67, "rms_fermi_velocity_1e5_m_per_s": 2.45, "resistivity_times_mean_free_path_1e-16_ohm_m2": 46.5, "lowest_plasma_frequency_eV": 1.02, "highest_plasma_frequency_eV": 2.51, "resistivity_times_mean_free_path_along_best_axis_1e-16_ohm_m2": 22.2, "resistivity_times_mean_free_path_along_worst_axis_1e-16_ohm_m2": 103, "spin_polarisation_of_current_percent": 93}, "structure": {"cell": {"a": 10.556, "c": 5.031}, "sites": [["Ti", "16k", 0.0821, 0.1966, 0], ["Mn", "4a", 0, 0, 0.25], ["Bi", "8h", 0.1409, 0.6409, 0]], "relaxed_in": "r²SCAN", "starting_structure": "a calculated one from the Materials Project"}, "ground_state": {"method": "r²SCAN", "program": "dft", "energy_above_hull_meV_per_atom": 0, "magnetic_order": "ferrimagnetic"}, "notes_on_the_results": {"notes": ["The plasma frequency is 1.02 eV in the ab plane and 2.51 along c, with a root mean square of 1.67.", "The resistivity times λ is 103 × 10⁻¹⁶ Ω m² in the ab plane and 22.2 along c, with a harmonic mean of 46.5.", "The mean plasma frequency is 1.64 eV for the majority spin and 0.31 eV for the minority spin, which add in squares. In these sums the two spins have 0.33 and 0.03 states per eV and atom, with root-mean-square velocities of 2.51 and 1.62 × 10⁵ m/s. With one relaxation time, the current's spin polarisation is 93%, in favour of the majority spin."]}, "run_times": {"this_property": ["r²SCAN single point with band energies, 5 runs (14 atoms, 320 k-points, spin-polarised): from 27 s (bands at 42 k-points) to 64 s (bands at 320 k-points) on 16 vCPUs (AMD EPYC), summing to 3.7 min.", "BoltzTraP2, band interpolation and Boltzmann transport, 3 runs (14 atoms): from 4 s (16 bands, 42 irreducible k-points) to 4 s (17 bands, 210 irreducible k-points) on 4 vCPUs (Intel Xeon), summing to 12 s.", "Together these used 60 vCPU-minutes."]}}